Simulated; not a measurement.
{"formula": "Nb2Co7", "space_group": "Fmmm", "property": "phonon-limited electrical resistivity", "method": {"name": "An attempt at harmonic phonons and their coupling to each spin's electrons by linear response in PBEsol, without spin–orbit coupling", "program": "dft", "known_error": "It leaves out magnons and disorder of the spins, and in our tests it gave 0.24 to 0.79 times the measured resistivities of seven magnets that are ordered at 300 K, and Fe's current a polarisation of 21%, against 77% measured in a film (arXiv:2412.20531)."}, "notes": ["It's in PBEsol since we don't run r²SCAN's linear response on magnets.", "The remaining notes are on the crystal's structure and ground state.", "r²SCAN puts the magnetic metals Cr, Fe and Co too low in energy beside many of their compounds, so one that has been made can seem unstable, most of all where that element is among its competing phases.", "r²SCAN can give a metal moments that are too large, or that the real one lacks, and can choose the wrong order."], "values": {"resistivity_300K_microohm_cm": null}, "structure": {"cell": {"a": 4.455, "b": 8.308, "c": 11.885}, "sites": [["Nb", "8i", 0, 0, 0.3665], ["Co", "4a", 0, 0, 0], ["Co", "8e", 0.25, 0.25, 0], ["Co", "16m", 0, 0.1625, 0.1764]], "relaxed_in": "r²SCAN", "starting_structure": "a calculated one from the Materials Cloud three-dimensional crystals database, as copied in the data set Massive Atomic Diversity"}, "ground_state": {"method": "r²SCAN", "program": "dft", "energy_above_hull_meV_per_atom": 11, "magnetic_order": "ferromagnetic"}, "notes_on_the_results": {"notes": ["No value is given. In PBEsol it has an imaginary harmonic phonon, of 2.0i meV at q = (0, 0, 0.67) in the reciprocal axes of the cell that is given, but the energy's curvature along that mode is only −0.065 eV/Å². That is small enough to be an error of the meshes or the functional. In that phonon, Co has 81% of the atoms' mean square displacement and Nb 19%. That displacement is 99% along a. Of the mean square motion between Co and its nearest neighbours (Co), nearly all is across the bonds. The interpolated phonons have a larger imaginary one, of 2.5i meV at q = (0, 0, 1) in the reciprocal axes of the cell that is given, which may be a real instability or the interpolation's fault. There were 3 runs, in which the phonons' mesh, the k-points and the Fermi surface's mesh stood for supercells of the following widths. At 12, 35 and 93 Å, some phonons came out imaginary between the calculated wavevectors. At 13, 27 and 98 Å, a calculated phonon was imaginary, at 2.1i meV. At 16, 33 and 99 Å, a calculated phonon was imaginary, at 2.0i meV. No larger mesh was tried, by our limits on a calculation's memory and time. For the linear response, the crystal was first relaxed again in PBEsol, where its volume is 4.3% smaller. The moments within its atoms' spheres are 39% below the ground state's, and its net moment is 6.23 μB per formula unit, against the ground state's 9.76.", "The remaining notes are on the crystal's structure and ground state.", "The crystal's relaxation began in space group C2/m with 9 atoms in the primitive cell, and ended within 0.03 Å of the higher symmetry of space group Fmmm."]}, "run_times": {"this_property": ["PBEsol single point (9 atoms, 80 k-points, spin-polarised): 8 s on 4 vCPUs (Intel Xeon).", "PBEsol relaxation, 2 runs (9 atoms, spin-polarised): 32 s (375 k-points, 7 steps) and 39 s (900 k-points, 4 steps) on 16 vCPUs (Intel Xeon).", "PBEsol DFPT electron–phonon coupling with its ground state and Boltzmann resistivity, stopped early after an imaginary phonon, 3 runs (9 atoms, spin-polarised): from 2.1 h (324 k-points, 12-point q-mesh) to 3.9 h (360 k-points, 45-point q-mesh) on 60 vCPUs (Intel Xeon), summing to 8.4 h.", "Together these used 505 vCPU-hours."]}}